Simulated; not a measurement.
{"material": "amorphous SiO₂/largely crystalline HfO₂ with an oxide layer of 50% La and 50% Zr, at 3.6×10¹⁴ cations/cm²", "family": "thinner and thicker dipole layers between amorphous silica and largely crystalline hafnia", "design": {"dopant": "La", "codopant": "Zr", "share": 50, "cations": 4}, "added_cations_1e14_per_cm2": {"La": 1.81, "Zr": 1.81}, "method": "Learned potentials made this structure. NEP89 quenched the two films, and PET-MAD relaxed them, and then, with every mass set to 25 u, melted the middle of the stack at 5000 K, held it at 3200 K for 4.5 ps, cooled it to 1400 K in 9 ps and then to 100 K, and relaxed it. r²SCAN at 500 eV (PAW, Γ point, dipole correction) then relaxed it for up to 12 steps, towards 0.12 eV/Å. Atoms tagged 0 stayed where the potentials put them, and those tagged 2 moved as one body. The undoped stacks' and crystalline oxides' values were calculated beforehand in the DFT code, with the same PAW files. A threshold shift is the vacuum step of a blank, which is the same stack with a layer of HfO₂, less this stack's. The blank's layer has as many cations as this one. What HSE06 adds to the blank is taken from a blank with eight. No cell was tested for whether bonds still join the silica to the hafnia.", "check_against_measurements": "At this dose the method failed its check. With La, Al and Y, mean shifts from the blank were 0.165 V off, where predicting no shift gives 0.166, though the three came out in the measured order. From the stack with no layer, which wasn't the check's zero, they were 0.05 V off. The measured values were interpolated or scaled from other doses, and the other elements and quantities are unchecked at this one. Measured with La alone, in other stacks: −55 mV for each 10¹⁴/cm² (Suarez-Segovia et al., IEEE Electron Device Letters), and −0.35 V from a cap of unknown dose (Sato et al., VLSI Symposium 2008). No measured shift was compared for Zr.", "limits": "There is no silicon channel, gate metal or fixed charge, and the layer was put at the interface by hand. The potentials have no explicit long-range electrostatics. PET-MAD's energies favour large dipoles more than r²SCAN's do, so it probably exaggerates differences between layers. The slab's free faces can set its gap. The melt's height is fixed by an assumed volume for each oxide, which the added thickness mostly repeats.", "note": "This is one small glass. Its step scatters from glass to glass by 0.6 to 1.2 V, depending on the layer, so only the mean of many is a prediction. A state's shares are as the DFT code divides it among the atoms, and another division would give other shares.", "zero_of_the_shifts": "The blank only adds HfO₂ to HfO₂, which should shift nothing, yet its vacuum step lies 0.21 ± 0.05 V from that of the stack with no layer, for an unknown cause. So the zero of these shifts is unsure by about that much, and those from the blank were mostly more negative than the measured ones.", "threshold_shift_of_all_cells_V": {"mean": -0.257, "standard_error": 0.071, "cells": 127, "mean_from_the_stack_with_no_layer": -0.046}, "r2SCAN": {"vacuum_step_hafnia_less_silica_eV": -0.359, "slab_gap_eV": 3.32, "highest_filled_state_shares": {"Si": 0.0, "O": 0.96, "Hf": 0.04, "La": 0.0, "Zr": 0.0}, "lowest_empty_state_shares": {"Si": 0.03, "O": 0.32, "Hf": 0.02, "La": 0.0, "Zr": 0.62}, "threshold_shift_V": -1.504, "largest_force_left_eV_per_angstrom": 0.116, "dopants": {"La": {"effective_coordination_number": 5.17, "oxygen_bond_angstrom": 2.414, "share_of_its_oxygens_on_Si": 0.2, "share_of_its_oxygens_on_Hf": 0.9}, "Zr": {"effective_coordination_number": 4.29, "oxygen_bond_angstrom": 2.026, "share_of_its_oxygens_on_Si": 0.44, "share_of_its_oxygens_on_Hf": 0.56}}, "Si_O_Si_bridges": 46, "oxygens_on_one_Si": 5, "O_O_bonds": 0}, "structure_from_the_learned_potentials": {"cell_angstrom": [10.5, 10.5, 28.0], "elements": "Si O Si O O O O O O Si O O O O Si Si O Si O Si O O O O Si O Si Si O O Si O O Si Si Si O O O Si O Si O O O Si Si Si Si O O O O O O O O O O O Si Si O O Si O O Si O O O O Hf O O O O O O O O O O O Hf Hf Hf O Hf O O O O O Hf Hf O O Hf O Hf O O O Hf O O O O Hf Hf O O Hf O O O O Hf Hf O O Hf Hf O O Hf O O Hf O O O Hf Hf O O O Hf O Hf O Hf O La Zr Zr La O O O O O O O", "tags": "11101010110010101110000110000110000010011010110111100110111000100001110011112122211211121222111221212222121122212221211121121112211112211221222211111111111", "positions_angstrom": [[6.211, 9.75, 10.836], [10.215, 0.86, 10.005], [2.441, 8.815, 11.445], [9.895, 1.526, 6.176], [6.25, 2.912, 12.108], [2.95, 8.216, 5.454], [3.263, 7.46, 11.833], [3.954, 6.67, 8.879], [8.581, 1.58, 11.882], [9.749, 0.521, 11.501], [7.539, 0.433, 5.408], [5.524, 9.154, 5.379], [0.945, 8.321, 11.911], [8.316, 4.594, 7.82], [9.987, 8.141, 11.263], [4.426, 3.384, 8.702], [3.864, 1.912, 12.463], [7.248, 4.416, 9.008], [1.902, 2.033, 10.62], [0.412, 2.685, 6.719], [1.203, 8.597, 7.366], [1.874, 0.763, 8.344], [1.94, 2.366, 6.303], [7.396, 5.64, 10.112], [7.951, 5.744, 11.652], [10.326, 4.081, 6.154], [7.068, 9.426, 5.85], [8.041, 10.284, 8.449], [0.317, 2.795, 8.348], [5.379, 8.603, 10.064], [2.207, 1.414, 12.131], [9.375, 7.399, 7.4], [2.1, 6.208, 6.949], [9.219, 7.242, 5.782], [4.06, 9.236, 6.109], [2.875, 1.327, 7.154], [0.522, 0.716, 12.455], [3.12, 4.274, 8.374], [8.546, 5.795, 5.457], [7.832, 2.925, 11.473], [6.386, 9.479, 12.403], [1.636, 7.568, 6.176], [9.082, 6.912, 11.862], [5.764, 4.244, 8.349], [7.594, 3.075, 9.889], [4.99, 2.034, 11.355], [8.265, 1.59, 6.285], [4.103, 8.276, 9.121], [2.682, 5.955, 11.41], [4.507, 3.014, 10.222], [7.575, 10.011, 9.954], [0.289, 7.352, 5.249], [3.415, 0.221, 6.11], [1.528, 5.466, 12.401], [2.765, 8.911, 9.836], [9.588, 9.929, 8.113], [8.573, 4.256, 12.011], [5.478, 0.692, 10.677], [9.238, 9.502, 11.754], [7.849, 1.303, 7.864], [10.303, 8.498, 8.163], [2.657, 5.803, 8.423], [1.921, 5.904, 9.912], [7.112, 9.356, 7.481], [8.732, 4.411, 6.276], [4.313, 8.902, 7.66], [8.168, 8.371, 5.248], [0.964, 1.658, 9.344], [2.738, 10.28, 12.068], [10.247, 7.997, 9.692], [4.19, 2.051, 7.8], [7.878, 3.098, 5.783], [1.767, 4.428, 14.075], [6.208, 8.966, 17.95], [3.776, 8.257, 17.954], [9.247, 8.643, 17.528], [0.737, 4.276, 22.751], [0.502, 9.36, 15.464], [4.238, 4.277, 22.751], [0.738, 9.526, 22.752], [9.49, 1.867, 20.742], [4.072, 0.645, 19.011], [9.214, 3.105, 15.133], [7.738, 9.524, 22.751], [7.776, 10.055, 17.357], [4.249, 4.721, 16.532], [5.862, 7.033, 18.545], [4.239, 9.525, 22.751], [2.478, 6.782, 18.548], [5.989, 9.842, 20.932], [5.986, 1.869, 20.742], [9.489, 9.842, 20.931], [1.002, 8.193, 18.417], [7.709, 6.334, 19.061], [10.257, 4.186, 16.531], [2.487, 8.375, 22.322], [4.235, 7.085, 22.689], [8.017, 0.551, 19.078], [9.489, 3.125, 22.324], [2.397, 0.418, 17.061], [4.239, 5.71, 21.221], [7.74, 4.276, 22.752], [7.741, 7.084, 22.692], [4.24, 1.835, 22.698], [9.619, 6.99, 18.647], [2.488, 4.594, 20.933], [4.252, 5.887, 19.129], [5.714, 5.966, 16.92], [9.489, 4.589, 20.929], [5.989, 3.125, 22.325], [9.489, 8.374, 22.323], [6.497, 0.968, 16.674], [0.738, 7.083, 22.696], [4.24, 0.463, 21.226], [2.482, 7.121, 20.738], [2.592, 5.739, 16.874], [0.739, 1.834, 22.697], [8.492, 3.27, 17.521], [7.342, 2.611, 15.791], [0.66, 9.834, 17.412], [2.49, 1.872, 20.743], [4.726, 9.899, 15.366], [9.504, 1.962, 18.672], [2.488, 3.127, 22.326], [0.696, 0.646, 19.082], [0.704, 5.791, 19.118], [2.519, 1.931, 18.527], [5.99, 4.593, 20.933], [5.989, 7.118, 20.74], [4.408, 10.01, 17.343], [9.467, 6.035, 16.913], [5.91, 3.831, 15.117], [3.698, 4.912, 14.497], [7.74, 0.46, 21.224], [0.738, 5.712, 21.222], [9.592, 0.741, 16.954], [3.768, 3.158, 17.631], [7.738, 1.834, 22.694], [0.74, 0.462, 21.225], [4.023, 5.06, 11.772], [7.741, 5.709, 21.222], [9.492, 7.118, 20.74], [5.988, 8.375, 22.321], [2.49, 9.846, 20.934], [0.235, 1.328, 14.762], [5.297, 4.62, 13.226], [6.387, 10.148, 14.336], [9.654, 7.568, 15.14], [0.29, 5.471, 14.879], [6.756, 5.9, 12.75], [1.716, 2.55, 13.254], [1.318, 3.183, 15.66], [7.77, 9.159, 15.339], [7.291, 1.386, 14.228], [0.648, 3.076, 18.151]]}, "structure_after_r2SCAN": {"cell_angstrom": [10.5, 10.5, 28.0], "elements": "Si O Si O O O O O O Si O O O O Si Si O Si O Si O O O O Si O Si Si O O Si O O Si Si Si O O O Si O Si O O O Si Si Si Si O O O O O O O O O O O Si Si O O Si O O Si O O O O Hf O O O O O O O O O O O Hf Hf Hf O Hf O O O O O Hf Hf O O Hf O Hf O O O Hf O O O O Hf Hf O O Hf O O O O Hf Hf O O Hf Hf O O Hf O O Hf O O O Hf Hf O O O Hf O Hf O Hf O La Zr Zr La O O O O O O O", "tags": "11101010110010101110000110000110000010011010110111100110111000100001110011112122211211121222111221212222121122212221211121121112211112211221222211111111111", "positions_angstrom": [[6.184, 9.76, 10.843], [10.196, 0.862, 10.003], [2.391, 8.799, 11.449], [9.895, 1.526, 6.176], [6.194, 2.911, 12.115], [2.95, 8.216, 5.454], [3.183, 7.431, 11.853], [3.954, 6.67, 8.879], [8.539, 1.589, 11.886], [9.706, 0.531, 11.497], [7.539, 0.433, 5.408], [5.524, 9.154, 5.379], [0.886, 8.321, 11.902], [8.316, 4.594, 7.82], [9.927, 8.143, 11.257], [4.426, 3.384, 8.702], [3.822, 1.9, 12.47], [7.244, 4.417, 9.011], [1.875, 2.031, 10.63], [0.412, 2.685, 6.719], [1.203, 8.597, 7.366], [1.874, 0.763, 8.344], [1.94, 2.366, 6.303], [7.364, 5.649, 10.101], [7.864, 5.751, 11.659], [10.326, 4.081, 6.154], [7.068, 9.426, 5.85], [8.041, 10.284, 8.449], [0.317, 2.795, 8.348], [5.362, 8.601, 10.072], [2.154, 1.407, 12.147], [9.375, 7.399, 7.4], [2.1, 6.208, 6.949], [9.219, 7.242, 5.782], [4.06, 9.236, 6.109], [2.875, 1.327, 7.154], [0.472, 0.719, 12.462], [3.12, 4.274, 8.374], [8.546, 5.795, 5.457], [7.775, 2.935, 11.496], [6.348, 9.487, 12.41], [1.636, 7.568, 6.176], [8.987, 6.934, 11.849], [5.764, 4.244, 8.349], [7.57, 3.081, 9.904], [4.947, 2.026, 11.36], [8.265, 1.59, 6.285], [4.092, 8.275, 9.127], [2.589, 5.932, 11.422], [4.482, 3.014, 10.224], [7.54, 10.03, 9.946], [0.289, 7.352, 5.249], [3.415, 0.221, 6.11], [1.407, 5.447, 12.381], [2.748, 8.893, 9.844], [9.588, 9.929, 8.113], [8.505, 4.274, 12.031], [5.43, 0.688, 10.67], [9.188, 9.512, 11.731], [7.849, 1.303, 7.864], [10.303, 8.498, 8.163], [2.657, 5.803, 8.423], [1.893, 5.905, 9.893], [7.112, 9.356, 7.481], [8.732, 4.411, 6.276], [4.313, 8.902, 7.66], [8.168, 8.371, 5.248], [0.954, 1.656, 9.348], [2.681, 10.269, 12.068], [10.217, 7.993, 9.688], [4.19, 2.051, 7.8], [7.878, 3.098, 5.783], [1.63, 4.429, 14.078], [6.045, 8.959, 17.986], [3.612, 8.242, 18.004], [9.077, 8.645, 17.595], [0.564, 4.283, 22.8], [0.334, 9.384, 15.517], [4.066, 4.284, 22.8], [0.565, 9.533, 22.8], [9.317, 1.874, 20.79], [3.907, 0.631, 19.045], [9.078, 3.082, 15.156], [7.565, 9.532, 22.799], [7.608, 10.056, 17.408], [4.067, 4.726, 16.577], [5.685, 7.032, 18.594], [4.067, 9.532, 22.8], [2.309, 6.769, 18.604], [5.816, 9.849, 20.98], [5.814, 1.876, 20.791], [9.317, 9.849, 20.979], [0.831, 8.167, 18.43], [7.534, 6.335, 19.096], [10.119, 4.175, 16.556], [2.315, 8.382, 22.371], [4.062, 7.092, 22.738], [7.856, 0.553, 19.116], [9.316, 3.132, 22.373], [2.222, 0.411, 17.097], [4.066, 5.717, 21.27], [7.568, 4.283, 22.801], [7.568, 7.09, 22.74], [4.067, 1.842, 22.747], [9.447, 6.98, 18.691], [2.315, 4.601, 20.982], [4.081, 5.874, 19.174], [5.53, 5.981, 16.95], [9.316, 4.596, 20.978], [5.816, 3.132, 22.374], [9.316, 8.381, 22.371], [6.355, 0.966, 16.7], [0.566, 7.09, 22.744], [4.067, 0.47, 21.274], [2.31, 7.128, 20.786], [2.416, 5.744, 16.911], [0.566, 1.842, 22.746], [8.347, 3.266, 17.547], [7.202, 2.598, 15.82], [0.484, 9.832, 17.475], [2.318, 1.88, 20.792], [4.58, 9.91, 15.404], [9.34, 1.962, 18.713], [2.316, 3.134, 22.375], [0.526, 0.64, 19.128], [0.531, 5.783, 19.163], [2.361, 1.911, 18.571], [5.817, 4.6, 20.982], [5.817, 7.125, 20.788], [4.238, 9.985, 17.383], [9.319, 6.026, 16.95], [5.774, 3.828, 15.142], [3.551, 4.896, 14.528], [7.567, 0.467, 21.273], [0.565, 5.719, 21.27], [9.432, 0.739, 16.988], [3.585, 3.142, 17.65], [7.566, 1.84, 22.742], [0.567, 0.469, 21.274], [3.915, 5.026, 11.804], [7.568, 5.716, 21.271], [9.319, 7.125, 20.788], [5.816, 8.382, 22.37], [2.317, 9.853, 20.983], [0.143, 1.308, 14.794], [5.182, 4.602, 13.268], [6.242, 10.141, 14.367], [9.499, 7.565, 15.193], [0.149, 5.462, 14.891], [6.644, 5.877, 12.732], [1.674, 2.541, 13.274], [1.179, 3.189, 15.664], [7.624, 9.159, 15.371], [7.146, 1.383, 14.248], [0.491, 3.053, 18.164]]}, "run_times": ["melt and quench of 2 cells with the learned potential PET-MAD, 64 runs (155 atoms): 3,767 to 5,596 s each on 4 vCPUs (AMD EPYC, Intel Xeon).", "r²SCAN relaxation, 128 runs (155 atoms): 109 to 782 s each on 16 vCPUs (AMD EPYC, Intel Xeon).", "HSE06 single point, 3 runs (155 atoms): 532 to 714 s each on 16 vCPUs (AMD EPYC, Intel Xeon)."]}